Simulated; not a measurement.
{"formula": "IrTeI", "space_group": "P2_1/m", "property": "band gap", "method": {"name": "HSE06, without phonons or spin–orbit coupling, but for the values that name the coupling", "program": "dft", "known_error": "In our tests on nine compounds of Pd, Pt or Ir without moments, none an oxide, fluoride or chloride, HSE06 missed the measured gap by 0.3 eV on average, either way."}, "notes": ["In our tests on eight semiconductors of Ru or Ir, HSE06's gaps were 0.3 eV wider than measured on average, and r²SCAN's were the nearer in six.", "HSE06's band edges were sought on its k-mesh, at points where the ground state's bands lie at or near their edges, and where its own levels pointed to a narrower gap. So a place that symmetry doesn't fix is usually taken from those bands, and is only rough.", "The change that spin–orbit coupling makes to the gap is from HSE06 made self-consistent with it.", "Coordinates of k are in the reciprocal axes of the conventional cell."], "values": {"band_gap_eV": 1.38, "gap_type": "indirect", "valence_top_at": "near k = (0.25, 0, 0.42)", "conduction_bottom_at": "near k = (0.3, 0, −0.45)", "least_direct_gap_eV": 1.54, "least_direct_gap_at": "near k = (0.29, 0, −0.5)", "band_gap_with_spin_orbit_eV": 1.27, "least_direct_gap_with_spin_orbit_eV": 1.42}, "structure": {"cell": {"a": 6.125, "b": 3.914, "c": 6.985, "beta": 91.29}, "sites": [["Ir", "2e", 0.0054, 0.25, 0.2412], ["Te", "2e", 0.782, 0.25, 0.9192], ["I", "2e", 0.2407, 0.25, 0.5863]], "relaxed_in": "r²SCAN+rVV10", "starting_structure": "a calculated one from the Alexandria database"}, "ground_state": {"method": "r²SCAN+rVV10", "program": "dft", "energy_above_hull_meV_per_atom": 57, "band_gap_eV": 0.84, "band_gap_with_spin_orbit_eV": 0.75, "magnetic_order": "none"}, "notes_on_the_results": {"notes": ["At their nearest, the two edges' k-points lie 0.14 Å⁻¹ apart."]}, "run_times": {"this_property": ["HSE06 single point with band energies, 2 runs (6 atoms): 13 s (45 k-points, bands at 5 k-points) and 35 s (96 k-points, bands at 10 k-points) on 16 vCPUs (Intel Xeon).", "HSE06+SOC single point with band energies (6 atoms, 45 k-points, bands at 5 k-points): 1.8 min on 16 vCPUs (Intel Xeon).", "Together these used 42 vCPU-minutes."]}}